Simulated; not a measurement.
{"formula": "LaGaAl", "space_group": "P-6m2", "property": "relaxed structure and formation energy", "method": {"name": "r²SCAN", "program": "dft", "known_error": "On alloys and other crystals with few anions or none in our tests, it missed measured formation enthalpies by 0.05 eV per atom and volumes by 1.5% on average. Its competing phases and elements may have used any of our builds. Put on one zero, their energies agreed within 0.13 meV per atom in nine of ten, but about one magnetic run in fifty ended in another state."}, "notes": ["A learned potential took the relaxation's first steps, and DFT finished it. No distortion of lower symmetry was looked for, except any that an order of spins or orbitals brings, so the crystal may be unstable against one.", "The hull is built from a list of measured and predicted phases of these elements, in the same method. Most of those were relaxed by a learned potential and then loosely by DFT, which in a few left the potential's cell as it was.", "The states at the Fermi level are averaged over about 0.1 eV.", "The formation energy is relative to double hcp La, α-Ga and fcc Al."], "structure": {"cell": {"a": 4.358, "c": 4.505}, "sites": [["La", "1a", 0, 0, 0], ["Ga", "1d", "1/3", "2/3", 0.5], ["Al", "1f", "2/3", "1/3", 0.5]], "relaxed_in": "r²SCAN", "before_relaxation": {"source": "a calculated one from the Alexandria database", "space_group": "P-6m2", "cell": {"a": 4.378, "c": 4.459}, "sites": [["La", "1a", 0, 0, 0], ["Ga", "1d", "1/3", "2/3", 0.5], ["Al", "1f", "2/3", "1/3", 0.5]]}}, "values": {"formation_energy_eV_per_atom": -0.691, "energy_above_hull_meV_per_atom": 0, "cohesive_energy_eV_per_atom": 4.15, "band_gap_eV": 0.0, "states_at_fermi_level_per_eV_per_atom": 0.5, "unenhanced_sommerfeld_coefficient_mJ_per_K2_per_mol_of_atoms": 1.19, "density_g_per_cm3": 5.28, "volume_Å3_per_atom": 24.7, "magnetic_order": "none", "dimensions_of_bonding": 3, "is_polar": false, "nearest_neighbours_Å": {"Ga–Al": 2.52, "La–Ga": 3.38}, "neighbours": {"La": "6 Ga at 3.38 Å and 6 Al at 3.38 Å", "Ga": "3 Al at 2.52 Å and 6 La at 3.38 Å", "Al": "3 Ga at 2.52 Å and 6 La at 3.38 Å"}, "lowest_mixture_of_other_formulas": [{"formula": "La3Ga4Al2", "space_group": "C2/m", "share_of_atoms": 0.75, "formation_energy_eV_per_atom": -0.731, "structure_is_from": "Alexandria"}, {"formula": "LaAl2", "space_group": "Fd-3m", "share_of_atoms": 0.25, "formation_energy_eV_per_atom": -0.541, "structure_is_from": "the Materials Project"}], "energy_above_that_mixture_meV_per_atom": -8}, "notes_on_the_results": {"notes": ["Learned potentials relaxed some other structures of this formula and put them higher, and DFT didn't calculate them. The nearest is in space group C2/m, and is estimated to lie about 65 meV per atom higher.", "The relaxed crystal is itself among the listed phases, one built by analogy with a form of NdGaAl.", "No lower state came from starting with parallel or opposed spins."]}, "run_times": {"relaxation_and_ground_state": ["The learned potential PET-MAD, first guess at the structure, which DFT may not use (3 atoms): 8 s on 4 vCPUs (AMD EPYC).", "r²SCAN single point, 8 runs: from 5 s (3 atoms, 8×8×8 k-mesh, light settings) to 18 s (6 atoms, 256 k-points, spin-polarised, light settings) on 4 vCPUs (AMD EPYC), summing to 83 s.", "r²SCAN relaxation (3 atoms, 9×9×9 k-mesh, 5 steps): 10 s on 4 vCPUs (AMD EPYC).", "r²SCAN relaxation (3 atoms, 15×15×15 k-mesh, 4 steps): 8 s on 16 vCPUs (AMD EPYC).", "r²SCAN single point with band energies (3 atoms, 9×9×9 k-mesh, bands at 236 k-points): 9 s on 4 vCPUs (AMD EPYC).", "Together these used 9.5 vCPU-minutes."]}}